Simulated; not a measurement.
{"formula": "TiTa3Mo4", "space_group": "P4/mmm", "property": "orbital make-up of the electronic states", "method": {"name": "r²SCAN, with Löwdin's projections of the states", "program": "our DFT code", "known_error": "In our tests on 61 crystals, our DFT code and VASP agreed within 0.05 eV on a centre and 1 point on a share nine times in ten, but another choice of orbitals often changes a share by 10 to 60% of itself, and typically moves a centre by 0.1 eV, or by 0.3 for an early metal's d and 0.7 for a metal's p."}, "notes": ["Our DFT code projects the states on free atoms' orbitals, made orthogonal by Löwdin's method, and our own script averages over energy, so counts and shares are approximate.", "A shell's centre is the mean energy of the middle 80% of its filled states, over all its element's atoms, and its marks are the means around their 10% and 90% points. Its count includes its share of the bonds, so a formally empty shell has one too.", "Energies are from the Fermi level, and states are counted down to −17 eV. A shell may have gaps between its marks, so its centre is a mean and needn't be a level. Weight in a distant band can pull a mark far out, and the centre too.", "Densities of states are of both spins, and are converged to about 5%, except beside narrow peaks and in dips. Those at the Fermi level are averaged over about 0.1 eV, so beside a steep edge they take in its tail.", "The rest of the states lies in shells that aren't named, such as most elements' outer s, or in no orbital, as between the atoms. Most metals' empty p shells aren't projected on, so their neighbours' counts and shares take in part of that weight.", "These states are calculated without spin–orbit coupling, which would split Ta 5d."], "structure": {"cell": {"a": 4.526, "c": 6.409}, "sites": [["Ti", "1a", 0, 0, 0], ["Ta", "1b", 0, 0, 0.5], ["Ta", "1c", 0.5, 0.5, 0], ["Ta", "1d", 0.5, 0.5, 0.5], ["Mo", "4i", 0, 0.5, 0.2498]], "relaxed_in": "r²SCAN", "starting_structure": "a calculated one from the Alexandria database"}, "values": {"filled_shells": {"Ti 3d": {"electrons_per_atom": 2.8, "centre_eV": -1.34, "lower_mark_eV": -3.4, "upper_mark_eV": -0.2}, "Ta 5d": {"electrons_per_atom": 3.9, "centre_eV": -2.02, "lower_mark_eV": -3.8, "upper_mark_eV": -0.5}, "Mo 4d": {"electrons_per_atom": 5.4, "centre_eV": -1.87, "lower_mark_eV": -3.7, "upper_mark_eV": -0.4}}, "states_at_the_fermi_level_per_eV_per_atom": 1.02, "mean_states_per_eV_per_atom_in_ranges_from_the_fermi_level": {"−1.5 to 0 eV": 1.35, "−0.3 to 0 eV": 1.29, "0 to 0.3 eV": 0.72, "0 to 1.5 eV": 0.47}, "shares_at_the_fermi_level_percent": {"Mo 4d": 51, "Ta 5d": 20, "Ti 3d": 14, "the rest": 14}, "states_at_the_fermi_level_per_eV_per_atom_of_its_element": {"Ti 3d": 1.14, "Ta 5d": 0.55, "Mo 4d": 1.05}}, "ground_state": {"method": "r²SCAN", "program": "our DFT code", "energy_above_hull_meV_per_atom": 34, "magnetic_order": "none"}, "notes_on_the_results": {"notes": ["Within 1.5 eV of the Fermi level the density of states, per eV and atom and averaged over about 0.1 eV, is highest (1.69) at −0.65 eV. It stays above half of that from −2.23 to +0.08 eV, which reaches beyond those 1.5 eV. Within 1.5 eV of the Fermi level it is lowest (0.23) at the upper end of that range."]}, "run_times": {"this_property": ["Our DFT code, r²SCAN single point with density of states (8 atoms, 384 k-points, 2,250-point k-mesh for the density of states): 16 s on 16 vCPUs (AMD EPYC)."]}}